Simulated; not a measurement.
{"material": "amorphous Si₅₆B₂₃P₁₆Ge₅ oxide", "family": "silicate glasses and oxynitrides", "design": {"base": "Si", "second": "B", "second_percent": 23, "third": "P", "third_percent": 16, "fourth": "Ge", "fourth_percent": 5, "nitrogen": 0}, "nominal_atomic_percent": {"B": 7.76, "Ge": 1.69, "O": 66.27, "P": 5.4, "Si": 18.89}, "method": "One cell of this glass, which learned potentials quenched from the melt and DFT then relaxed. One cell's values scatter about the glass's. Springs kept the hot anions from pairing. So fast a quench leaves more disorder than a real glass has, and the composition may really crystallise or unmix. VASP then calculated the cells in r²SCAN+rVV10 at one k-point, without spin. A cell counts as relaxed if no force is over 0.15 eV/Å. A learned potential proposes how the ions follow a strain or a field, and directions in which it slides are pinned. That can leave one cell's modulus a fifth too high. The moduli are Voigt's averages, an upper bound. Neighbours are counted within 1.32 times the cation's usual distance to its three nearest anions, and their means are over the cations. The mean bond length averages each kind of bond's median. The formation energy is from the elements' crystals and molecules, whose runs had their own cutoff and k-meshes, with no correction. The electrons' responses are plain r²SCAN's. The spectrum is of independent electrons on a finer mesh, with the empty bands raised by HSE06's shift. Tauc's line is fitted where α is 30,000 to 200,000 per cm, and no gap is given where it ends well below the cells' lowest transitions. The index is at 633 nm, from ε∞ in a finite field, with that spectrum's dispersion.", "check_against_measurements": {"summary": "Against measurements on dense films and bulk glasses of oxides and oxynitrides, this method's mean error, and its root-mean-square error in a change, were: density 1% low and 5% (45 cases); Young's modulus 18% low and 21% (29 cases); index 1% high and 3% (34 cases); dielectric constant κ 3% low and 37% (76 cases); Tauc gap 13% low and 23% (31 cases, and 1 with no value). Over amorphous materials of all sorts, they were 1% high and 2% for 50 bond lengths, and 1% high and 13% for 53 coordination numbers. No formation energy or thermal conductivity was compared.", "properties": {"density": {"bar": "met", "least_change_taken_as_resolved": "12%"}, "Young's modulus": {"bar": "missed, with an error in a change of 21% (23% among films), against a bar of 11% and 64% for predicting no change", "least_change_taken_as_resolved": "26%"}, "refractive index": {"bar": "missed, with an error in a change of 4.1% among films, against a bar of 3.5% and 19% for predicting no change", "least_change_taken_as_resolved": "7%"}, "dielectric constant κ": {"bar": "missed, with an error in a change of 37% (45% among films), against a bar of 15% and 90% for predicting no change", "least_change_taken_as_resolved": "45%"}, "Tauc gap": {"bar": "missed, with an error in a change of 23%, against a bar of 9% and 39% for predicting no change", "least_change_taken_as_resolved": "26%"}, "mean bond length": {"bar": "missed, with an error in a change of 2.7% among films, against a bar of 2% and 22% for predicting no change", "least_change_taken_as_resolved": "4%"}, "mean coordination number": {"bar": "missed, with an error in a change of 13% (15% among films), against a bar of 10% and 69% for predicting no change", "least_change_taken_as_resolved": "17%"}}}, "atoms_in_the_cell": {"B": 9, "Ge": 2, "O": 68, "P": 5, "Si": 19}, "density_g_per_cm3": 2.3, "youngs_modulus_gpa": 47.378, "mean_coordination": 3.8, "mean_bond_length_angstrom": 1.565, "formation_energy_ev_per_atom": -2.657, "static_dielectric_constant": 3.889, "refractive_index": 1.482, "tauc_gap_ev": 6.713, "bulk_modulus_gpa": 27.627, "shear_modulus_gpa": 19.51, "electronic_dielectric_constant": 2.172, "hse06_gap_between_levels_at_gamma_ev": 6.422, "failures": [], "structure_from_the_learned_potential": {"cubic_cell_side_angstrom": 11.341, "positions_angstrom": {"B": [[10.905, 5.023, 8.729], [0.345, 9.448, 10.378], [9.658, 10.273, 9.398], [2.957, 1.859, 9.449], [3.643, 5.68, 9.176], [2.27, 7.296, 6.319], [2.173, 1.554, 4.272], [8.295, 11.098, 4.811], [6.471, 4.63, 7.505]], "Ge": [[10.659, 6.587, 1.992], [8.691, 8.073, 11.231]], "O": [[9.454, 10.883, 1.618], [0.669, 3.368, 11.157], [3.525, 2.169, 10.668], [10.488, 2.052, 9.445], [1.022, 9.466, 4.707], [8.648, 6.627, 10.27], [1.641, 1.46, 9.5], [9.708, 4.443, 9.152], [6.23, 5.67, 10.796], [3.08, 7.754, 0.823], [6.18, 7.429, 6.532], [5.379, 9.667, 10.592], [3.601, 7.347, 6.093], [2.825, 4.347, 0.811], [9.899, 7.834, 1.083], [4.984, 9.128, 1.847], [4.535, 8.762, 8.159], [2.477, 6.256, 9.55], [10.422, 7.925, 5.589], [8.936, 1.117, 4.581], [1.709, 7.697, 7.501], [7.632, 4.462, 1.229], [9.408, 10.063, 4.919], [11.298, 6.278, 8.907], [2.532, 0.245, 4.164], [1.002, 3.701, 2.519], [1.059, 8.384, 9.98], [8.712, 8.997, 7.083], [3.646, 1.947, 8.266], [0.267, 9.731, 0.359], [7.563, 10.737, 3.628], [0.412, 5.697, 0.968], [6.358, 6.363, 4.046], [7.179, 8.294, 0.732], [9.35, 2.63, 7.239], [7.283, 5.351, 8.361], [4.51, 6.166, 8.249], [4.365, 4.689, 4.009], [5.413, 5.688, 1.74], [6.619, 7.772, 9.293], [0.19, 3.96, 8.037], [2.762, 9.367, 2.786], [10.2, 2.358, 2.846], [3.064, 2.548, 4.094], [6.63, 10.259, 8.333], [7.983, 7.931, 4.966], [5.783, 3.549, 8.012], [8.877, 9.524, 10.257], [11.321, 0.944, 0.325], [3.985, 7.248, 3.17], [0.587, 10.965, 2.56], [11.016, 10.217, 9.449], [7.928, 1.578, 2.316], [3.447, 3.975, 6.49], [0.858, 1.904, 4.481], [9.529, 5.642, 2.907], [3.95, 4.494, 9.751], [5.008, 2.376, 5.776], [6.82, 10.865, 1.096], [9.076, 11.079, 8.462], [5.351, 3.606, 0.477], [0.212, 7.551, 3.124], [8.582, 5.646, 5.437], [10.731, 4.155, 4.651], [6.363, 5.004, 6.215], [8.29, 3.498, 3.945], [1.464, 6.917, 5.289], [7.605, 11.153, 6.062]], "P": [[10.157, 3.112, 8.342], [3.647, 8.309, 2.045], [6.301, 4.828, 0.777], [9.088, 8.721, 5.599], [8.791, 2.132, 3.461]], "Si": [[4.017, 3.473, 5.011], [7.191, 6.3, 9.632], [5.022, 5.974, 3.294], [9.278, 4.825, 4.279], [4.499, 2.914, 7.264], [0.103, 3.072, 3.681], [5.783, 9.143, 9.116], [0.419, 1.924, 10.474], [7.956, 10.464, 7.46], [7.951, 11.247, 2.162], [0.43, 7.962, 4.648], [1.31, 7.181, 8.968], [1.71, 10.344, 3.54], [7.061, 6.417, 5.514], [6.078, 9.48, 0.698], [3.881, 3.674, 11.124], [4.74, 7.431, 7.24], [1.223, 4.295, 1.029], [11.033, 10.971, 1.225]]}}, "structure_relaxed_by_dft": {"cubic_cell_side_angstrom": 11.339, "positions_angstrom": {"B": [[10.894, 5.043, 8.743], [0.349, 9.454, 10.369], [9.647, 10.286, 9.395], [2.958, 1.852, 9.447], [3.658, 5.67, 9.174], [2.27, 7.269, 6.31], [2.171, 1.544, 4.27], [8.296, 11.093, 4.805], [6.486, 4.634, 7.499]], "Ge": [[10.653, 6.59, 1.987], [8.683, 8.086, 11.229]], "O": [[9.44, 10.881, 1.612], [0.676, 3.371, 11.152], [3.53, 2.158, 10.67], [10.486, 2.07, 9.438], [1.035, 9.45, 4.714], [8.657, 6.637, 10.268], [1.64, 1.46, 9.504], [9.698, 4.454, 9.181], [6.244, 5.66, 10.794], [3.076, 7.733, 0.82], [6.192, 7.435, 6.539], [5.364, 9.662, 10.588], [3.606, 7.3, 6.096], [2.835, 4.339, 0.818], [9.883, 7.847, 1.097], [4.963, 9.118, 1.844], [4.516, 8.74, 8.163], [2.495, 6.26, 9.532], [10.421, 7.923, 5.596], [8.934, 1.116, 4.576], [1.702, 7.684, 7.484], [7.644, 4.441, 1.215], [9.411, 10.056, 4.909], [11.303, 6.291, 8.93], [2.534, 0.238, 4.147], [0.999, 3.689, 2.511], [1.083, 8.406, 9.957], [8.725, 9.006, 7.084], [3.65, 1.947, 8.264], [0.26, 9.728, 0.355], [7.556, 10.731, 3.625], [0.425, 5.705, 0.972], [6.358, 6.382, 4.041], [7.167, 8.295, 0.735], [9.302, 2.673, 7.266], [7.299, 5.358, 8.354], [4.539, 6.146, 8.253], [4.381, 4.677, 4.0], [5.441, 5.681, 1.737], [6.613, 7.766, 9.301], [0.161, 3.978, 8.024], [2.744, 9.343, 2.771], [10.193, 2.356, 2.847], [3.058, 2.551, 4.114], [6.617, 10.237, 8.318], [7.99, 7.938, 4.97], [5.792, 3.554, 8.011], [8.862, 9.533, 10.255], [11.313, 0.943, 0.324], [3.98, 7.234, 3.156], [0.58, 10.955, 2.563], [11.005, 10.224, 9.446], [7.915, 1.583, 2.323], [3.458, 3.991, 6.497], [0.854, 1.898, 4.477], [9.519, 5.636, 2.894], [3.951, 4.48, 9.752], [5.016, 2.379, 5.781], [6.801, 10.863, 1.098], [9.056, 11.096, 8.466], [5.362, 3.603, 0.48], [0.193, 7.561, 3.126], [8.584, 5.654, 5.431], [10.726, 4.156, 4.647], [6.37, 5.015, 6.209], [8.287, 3.493, 3.946], [1.461, 6.893, 5.277], [7.607, 11.144, 6.056]], "P": [[10.134, 3.136, 8.355], [3.635, 8.295, 2.039], [6.315, 4.819, 0.773], [9.095, 8.725, 5.6], [8.788, 2.129, 3.462]], "Si": [[4.021, 3.473, 5.015], [7.203, 6.298, 9.629], [5.03, 5.969, 3.287], [9.273, 4.825, 4.274], [4.503, 2.919, 7.27], [0.102, 3.069, 3.68], [5.769, 9.131, 9.113], [0.412, 1.927, 10.472], [7.949, 10.467, 7.461], [7.939, 11.247, 2.157], [0.43, 7.952, 4.653], [1.324, 7.189, 8.964], [1.706, 10.33, 3.536], [7.068, 6.432, 5.507], [6.061, 9.478, 0.7], [3.888, 3.662, 11.126], [4.747, 7.412, 7.24], [1.228, 4.297, 1.028], [11.022, 10.966, 1.225]]}}, "run_times": ["melt and quench on the learned potential PET-MAD-S 1.6 (with VASP's single points, to correct its pressure), 6 runs (98 to 104 atoms): 10,829 to 18,077 s each on 4 vCPUs (AMD EPYC).", "r²SCAN+rVV10 relaxation in VASP, 6 runs (98 to 104 atoms): 428 to 3,173 s each on 16 vCPUs (AMD EPYC, Intel Xeon).", "r²SCAN response to a field in VASP, 4 runs (98 to 103 atoms): 1,291 to 1,854 s each on 16 vCPUs (AMD EPYC, Intel Xeon).", "r²SCAN response to a field in VASP (again, by damped steps, as the Born charges had missed their sum rule), 3 runs (98 to 103 atoms): 1,855 to 3,766 s each on 16 vCPUs (AMD EPYC, Intel Xeon).", "r²SCAN+rVV10 force constants in VASP, 4 runs (98 to 103 atoms): 1,268 to 1,787 s each on 16 vCPUs (AMD EPYC, Intel Xeon).", "r²SCAN+rVV10 elastic constants in VASP, 6 runs (98 to 104 atoms): 1,467 to 2,840 s each on 16 vCPUs (AMD EPYC, Intel Xeon).", "HSE06 levels in VASP, 4 runs (98 to 103 atoms): 116 to 231 s each on 16 vCPUs (AMD EPYC, Intel Xeon).", "r²SCAN optical spectrum in VASP, 4 runs (98 to 103 atoms): 625 to 752 s each on 16 vCPUs (AMD EPYC, Intel Xeon)."]}